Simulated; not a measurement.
{"formula": "Ba4PtTi2O10", "space_group": "Cmce", "property": "effective masses", "method": {"name": "r²SCAN without spin–orbit coupling or phonons, as the bare bands' conductivity masses, averaged over each edge's carriers at 300 K", "program": "The DFT code and BoltzTraP2 26.3.1"}, "notes": ["A carrier's mass is the harmonic mean over directions.", "The distance to the next band is the least at one k-point, among the states within 0.1 eV of the edge.", "Spin–orbit coupling on its heavy atoms can change the masses markedly.", "Values are capped at 50 mₑ. A heavier mass is only rough, and the interpolation's noise can make it far too light.", "Coordinates of k are in the reciprocal axes of the conventional cell.", "The remaining notes are on the crystal's structure and ground state.", "In our tests on compounds of Rh, Ir, Pd, Pt or Au with oxygen or a halogen, the gap in r²SCAN was typically 30 to 50% narrower than HSE06's, which may itself be too wide.", "With spin–orbit coupling a gap in r²SCAN is usually too narrow, so it needn't be nearer the real one than the gap without."], "caution": "Some of these results are doubtful; see the notes after them.", "structure": {"cell": {"a": 5.786, "b": 13.403, "c": 13.134}, "sites": [["Ba", "8f", 0, 0.0306, 0.3593], ["Ba", "8f", 0, 0.2346, 0.1049], ["Pt", "4a", 0, 0, 0], ["Ti", "8f", 0, 0.1368, 0.8444], ["O", "8e", 0.25, 0.3767, 0.25], ["O", "8f", 0, 0.0352, 0.151], ["O", "8f", 0, 0.2302, 0.351], ["O", "16g", 0.2251, 0.1095, 0.9615]], "relaxed_in": "r²SCAN", "starting_structure": "a calculated one from the Materials Project"}, "values": {"electron_mass_mₑ": 1.9, "electron_masses_by_direction_mₑ": {"along a": 0.83, "along c": 2.9, "along b": "over 50"}, "electron_density_of_states_mass_mₑ": 4.2, "effective_density_of_conduction_states_at_300_K_per_cm3": 2.2e+20, "conduction_bottom_at": "Γ", "distance_to_the_next_conduction_band_eV": 0.0, "hole_mass_mₑ": 4.5, "hole_masses_by_direction_mₑ": {"along a": 1.9, "along c": 15, "along b": 15}, "hole_density_of_states_mass_mₑ": 4.9, "effective_density_of_valence_states_at_300_K_per_cm3": 2.7e+20, "valence_top_at": "zone-boundary point k = (0, 1, 0)", "distance_to_the_next_valence_band_eV": 0.0}, "ground_state": {"method": "r²SCAN", "program": "dft", "energy_above_hull_meV_per_atom": 0, "magnetic_order": "none"}, "notes_on_the_results": {"notes": ["The conduction band comes within 0.02 eV of its bottom at the zone-boundary point k = (0, 1, 0) too.", "Electrons, whose edge lies at Γ: 0.83 mₑ along a, 2.88 along c and 1500 along b, with a harmonic mean of 1.93. Their band comes within 0.02 eV of that edge at the zone-boundary point k = (0, 1, 0), where the gap counts as direct. Their density-of-states mass, with all bands and valleys, is 4.25 mₑ. At the edge's own wavevector, the next band lies 0.09 eV higher. Among the states within 0.1 eV of the edge, that vertical distance falls to zero.", "With spin–orbit coupling the conduction bottom is at a point near k = (0, 0.5, 0), so the electrons' masses may differ from these.", "The remaining notes are on the crystal's structure and ground state.", "The ground state's band edges weren't searched for again with spin–orbit coupling, so its gap with that may be too wide."], "on_the_method": {"known_error": "We have no test on bands as narrow as its holes', whose masses depend strongly on the functional, and whose real carriers often hop as small polarons."}}, "run_times": {"this_property": ["r²SCAN single point with band energies, 5 runs (34 atoms, 16 k-points): from 15 s (bands at 30 k-points) to 60 s (bands at 320 k-points) on 16 vCPUs (AMD EPYC), summing to 3.4 min.", "r²SCAN single point with band energies (34 atoms, 16 k-points, bands at 1 k-point): 16 s on 4 vCPUs (AMD EPYC).", "BoltzTraP2, band interpolation and Boltzmann transport (34 atoms, 10 bands, 271 irreducible k-points): 5 s on 4 vCPUs (AMD EPYC).", "Together these used 56 vCPU-minutes."]}}